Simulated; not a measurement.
{"formula": "Al5O6(BO3)", "space_group": "Cmc2_1", "property": "relaxed structure and formation energy", "method": {"name": "r²SCAN", "program": "dft", "known_error": "On oxides and halides in our tests, it missed measured formation enthalpies by 0.07 eV per atom and volumes by 1% on average. Its competing phases and elements may have used any of our builds. Put on one zero, their energies agreed within 0.13 meV per atom in nine of ten, but about one magnetic run in fifty ended in another state."}, "notes": ["A learned potential took the relaxation's first steps, and DFT finished it. No distortion of lower symmetry was looked for, except any that an order of spins or orbitals brings, so the crystal may be unstable against one.", "The hull is built from a list of measured and predicted phases of these elements, in the same method. Most of those were relaxed by a learned potential and then loosely by DFT, which in a few left the potential's cell as it was.", "A label such as Al1 counts that element's sites, in the structure's order.", "The formation energy is relative to fcc Al, α-rhombohedral B and O₂ molecules.", "Our list of phases has no other structure of this formula, so none was compared.", "The gap in r²SCAN is typically 20 to 30% too narrow, by our tests."], "structure": {"cell": {"a": 5.678, "b": 14.997, "c": 7.698}, "sites": [["Al", "4a", 0, 0.0563, 0.0001], ["Al", "4a", 0, 0.2031, 0.3508], ["Al", "4a", 0, 0.2444, 0], ["Al", "8b", 0.248, 0.116, 0.6844], ["B", "4a", 0, 0.4847, 0.4623], ["O", "4a", 0, 0.0456, 0.6115], ["O", "4a", 0, 0.1478, 0.1473], ["O", "4a", 0, 0.1695, 0.8161], ["O", "4a", 0, 0.3088, 0.2489], ["O", "4a", 0, 0.4536, 0.0911], ["O", "8b", 0.2104, 0.4523, 0.398], ["O", "8b", 0.2428, 0.1903, 0.4843]], "relaxed_in": "r²SCAN", "before_relaxation": {"source": "a calculated one from the Materials Project", "space_group": "Cmc2_1", "cell": {"a": 5.677, "b": 14.975, "c": 7.689}, "sites": [["Al", "4a", 0, 0.0565, 0], ["Al", "4a", 0, 0.203, 0.3513], ["Al", "4a", 0, 0.2446, 0.0008], ["Al", "8b", 0.248, 0.1159, 0.6849], ["B", "4a", 0, 0.4846, 0.4626], ["O", "4a", 0, 0.0455, 0.6118], ["O", "4a", 0, 0.1477, 0.1478], ["O", "4a", 0, 0.1695, 0.8168], ["O", "4a", 0, 0.3088, 0.2491], ["O", "4a", 0, 0.4537, 0.0918], ["O", "8b", 0.2106, 0.4521, 0.3982], ["O", "8b", 0.2428, 0.1901, 0.4848]]}}, "values": {"formation_energy_eV_per_atom": -3.2, "energy_above_hull_meV_per_atom": 0, "cohesive_energy_eV_per_atom": 6.51, "band_gap_eV": 5.63, "gap_is_direct": false, "least_direct_gap_eV": 5.66, "density_g_per_cm3": 2.94, "volume_Å3_per_atom": 10.92, "magnetic_order": "none", "dimensions_of_bonding": 3, "is_polar": true, "nearest_neighbours_Å": {"B–O": 1.36, "Al–O": 1.73}, "neighbours": {"Al1 and Al3": "5 O (4 at 1.75 to 1.84 and 1 at 2.15 to 2.21 Å)", "Al2": "4 O (2 at 1.73 and 2 at 1.77 Å) [AlO₄ tetrahedron, angles 92 to 118°]", "Al4": "6 O at 1.85 to 1.95 Å [AlO₆ octahedron, angles 81 to 100°]", "B": "3 O (1 at 1.36 and 2 at 1.38 Å)", "O1, O2 and O7": "3 Al at 1.73 to 1.90 Å", "O3": "4 Al (1 at 1.81, 2 at 1.91 and 1 at 2.21 Å)", "O4": "4 Al (1 at 1.77, 2 at 1.89 and 1 at 2.15 Å)", "O5 and O6": "1 B at 1.36 to 1.38 Å and 2 Al at 1.83 to 1.95 Å"}, "shortest_distances_of_other_pairs_Å": {"Al–Al": 2.77}, "lowest_mixture_of_other_formulas": [{"formula": "Al2O3", "space_group": "R-3c", "share_of_atoms": 0.5, "formation_energy_eV_per_atom": -3.308, "structure_is_from": "the Materials Project"}, {"formula": "Al8O5(BO4)(BO3)3", "space_group": "C2/m", "share_of_atoms": 0.5, "formation_energy_eV_per_atom": -3.087}], "energy_above_that_mixture_meV_per_atom": -2}, "measured": ["Measured: density 2.92 g/cm³ (ceramic, 99% dense).", "Measured: volume 10.91 Å³/atom (diffraction)."], "notes_on_the_results": {"notes": ["Through its 4 to 6 O, each Al shares edges with 1 to 4 Al, and corners with 3 to 7 Al (Al–O–Al 124 to 157°) and 0 to 2 B. Through its 3 O, B shares corners with 6 Al.", "The relaxed crystal is itself among the listed phases, one from the Materials Project, and the Materials Project or the COD lists a sample in its space group.", "No moments survive from a start with parallel spins.", "The band gap is indirect, from a point near k = (0.54, 0, 0) to Γ. The least direct gap lies at Γ. Here k is in the reciprocal axes of the conventional cell."]}, "run_times": {"relaxation_and_ground_state": ["r²SCAN single point, 2 runs (30 atoms): 24 s (36 k-points, spin-polarised) and 43 s (120 k-points) on 4 vCPUs (Intel Xeon 6975P-C).", "r²SCAN relaxation (30 atoms, 36 k-points, 5 steps): 29 s on 4 vCPUs (Intel Xeon 6975P-C).", "r²SCAN single point with band energies, 2 runs (30 atoms, 36 k-points): 15 s (bands at 11 k-points) and 50 s (bands at 48 k-points) on 4 vCPUs.", "Together these used 11 vCPU-minutes."]}}